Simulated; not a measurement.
{"formula": "ZnGeAsP", "space_group": "Cc", "property": "point defect", "of": {"defect": "P vacancy"}, "method": {"name": "DD-RSH-CAM supercell at one k-point, with the atoms held where r²SCAN left them after a search in PBEsol, and corrected for its size", "program": "VASP 6.6.1, with our DFT code for the band gap and the permittivities, and pydefect 0.10.1 for the correction", "known_error": "Seven anion vacancies' levels were 0.2 eV from measured ones on average."}, "notes": ["Charges from +3 to −3 were calculated, in a supercell of 48 atoms whose images lie 10.3 Å apart. There, at one mean-value k-point, away from Γ, VASP relaxed 19 defect structures with PBEsol, and then, with r²SCAN, the best at each charge that the defect held. A relaxation stops, often at its first step in the second functional, once it is predicted to gain under 4 meV more in the first or 8 meV in the second, and that gain is counted. One that runs out of steps may have up to 50 meV left. The size correction (after Kumagai and Oba) uses a static permittivity of 13.3 to 13.7 by axis.", "The remaining notes are on the crystal's structure and ground state.", "The gap in r²SCAN is typically 20 to 30% too narrow, by our tests."], "caution": "Some of these results are doubtful; see the notes after them.", "structure": {"cell": {"a": 7.87, "b": 7.863, "c": 6.72, "beta": 125.5}, "sites": [["Zn", "4a", 0, 0.1345, 0], ["Ge", "4a", 0.0136, 0.3798, 0.5001], ["As", "4a", 0.1341, 0.1245, 0.7501], ["P", "4a", 0.1317, 0.3781, 0.2505]], "relaxed_in": "r²SCAN", "starting_structure": "a calculated one from the Open Quantum Materials Database"}, "values": {"host_band_gap_eV": 1.69, "stable_charges": [1, 0, -1, -3], "further_charges_may_be_stable": true, "transition_levels": [{"charges": "+1/0", "above_valence_band_eV": 0.53, "below_conduction_band_eV": 1.16}, {"charges": "0/-1", "above_valence_band_eV": 0.79, "below_conduction_band_eV": 0.9}, {"charges": "-1/-3", "above_valence_band_eV": 1.62, "below_conduction_band_eV": 0.07}]}, "ground_state": {"method": "r²SCAN", "program": "our DFT code", "energy_above_hull_meV_per_atom": 3, "magnetic_order": "none"}, "notes_on_the_results": {"notes": ["VASP then ran DD-RSH-CAM on five of the defect's structures and on the perfect cell, with the atoms held. Those are the states that were stable in r²SCAN or might become so, and the hybrid hasn't tested any other charge. The valence-band top is the perfect cell's highest level, moved by r²SCAN's step from its k-point to the true top, and the gap of 1.7 eV is DD-RSH-CAM's by our DFT code. DD-RSH-CAM's share of exact exchange falls from 100% at short range to 8% at long range, which is the inverse of the crystal's electronic permittivity, and is half way between at 0.4 Å.", "As the Fermi level rises through the gap, the defect's charge goes from +1 to 0, then −1, then −3. (+1/0) lies 0.53 eV above the valence-band top and 1.16 eV below the conduction-band bottom. (0/−1) lies 0.79 eV above the valence-band top and 0.90 eV below the conduction-band bottom. (−1/−3) lies 1.62 eV above the valence-band top and 0.07 eV below the conduction-band bottom. It takes more than one electron at once, but there the charge −2 lies 0.04 eV higher, so near that a negative U isn't shown.", "Counting from the valence-band top, the study from r²SCAN's energies, in HSE06's gap of 1.6 eV, has (+1/0) at 0.53 eV; (0/−1) at 0.81 eV; (−1/−3) at 1.47 eV. That puts (+1/0) 1.08 eV, (0/−1) 0.79 eV and (−1/−3) 0.13 eV below HSE06's conduction-band bottom.", "At a charge of +1, its 2 nearest Ge (at first 2.34 Å away) move about 0.2 Å inwards, and its 2 nearest Zn (at first 2.36 Å away) move about 0.35 Å outwards. At a charge of 0, with one unpaired electron and 59% of the atoms' spin on two Ge, one As and one P, its 2 nearest Ge (at first 2.34 Å away) move about 0.25 Å inwards, and its 2 nearest Zn (at first 2.36 Å away) move about 0.35 Å outwards. At a charge of −1, its 2 nearest Ge (at first 2.34 Å away) move about 0.35 Å inwards, and its 2 nearest Zn (at first 2.36 Å away) move about 0.25 Å outwards. At a charge of −3, one Ge atom nearby moves 1.9 Å, into the empty site, and then has 2 Zn at 2.44 to 2.52 Å, 1 Ge at 2.50 Å and 1 As at 2.81 Å.", "That near the conduction-band bottom, and at so high a charge, (−1/−3) may not lie in the gap at all, given the error of the correction for the cell's size.", "At a charge of −3 it has in effect become Ge on P's site beside a vacancy of Ge. No barrier to that change was calculated, so a plain vacancy may persist, with other levels. Only the nearest neighbours are listed, so longer bonds may be left out."]}, "run_times": {"this_property": ["Our DFT code, r²SCAN DFPT permittivity and Born charges with their ground state (8 atoms, 128 k-points, 432-point k-mesh for the density and further k-points of its own for the field's response): 69 s on 16 vCPUs (AMD EPYC).", "Our DFT code, RPA@r²SCAN dielectric matrix at one q-point with its ground state (8 atoms, 4 k-points, 706 empty bands, 150 eV screening cutoff): 11 s on 16 vCPUs (AMD EPYC).", "Our DFT code, DD-RSH-CAM single point (8 atoms, 100 k-points): 56 s on 16 vCPUs (AMD EPYC).", "Our DFT code, DD-RSH-CAM's screened stand-in single point with band energies (8 atoms, 100 k-points, bands at 3 k-points): 81 s on 16 vCPUs (AMD EPYC).", "Our DFT code, r²SCAN single point (8 atoms, 60 k-points): 8 s on 4 vCPUs (AMD EPYC).", "Our DFT code, HSE06 single point with band energies (8 atoms, 100 k-points, bands at 3 k-points): 98 s on 16 vCPUs (AMD EPYC).", "Our DFT code, r²SCAN single point with band energies (8 atoms, 128 k-points, bands at 4 k-points): 13 s on 4 vCPUs (AMD EPYC).", "Our DFT code, r²SCAN DFPT Γ-point phonons, permittivity and Born charges with their ground state (8 atoms, 128 k-points, 432-point k-mesh for the density and further k-points of its own for the field's response): 1.7 min on 16 vCPUs (AMD EPYC).", "pydefect, finite-size charge corrections, 24 runs: 2 to 3 s each on 4 vCPUs, summing to 53 s.", "Its runs, timed or not, include those on the perfect crystal, and the semilocal search for the defect's structures."]}}